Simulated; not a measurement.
{"formula": "Ba4SbAsO", "space_group": "I4mm", "property": "Mössbauer parameters", "of": {"nucleus": "121Sb"}, "method": {"name": "r²SCAN+rVV10", "program": "dft", "known_error": "In our tests its isomer shifts missed 16 measured ones by 0.5 mm/s on average, and its quadrupole couplings missed 83 measured ones of various elements, three of them Sb's, by 10% in the median."}, "notes": ["The parameters are for atoms at rest. Velocities are for the γ ray of 37.13 keV. The coupling is eQVzz, for the ground level's tabulated quadrupole moment Q of −543 mb (Stone, IAEA, INDC(NDS)-0833, 2021).", "The isomer shift is against InSb, from the density at the nucleus by a straight line that is fitted to the measured shifts of 16 sites. In our tests that line put InSb itself at +0.47 mm/s, and not at zero. How well it ranks similar crystals hasn't been tested.", "Spin–orbit coupling is left out, which can move the gradients at and beside Sb. In our tests it moved some heavy elements' by next to nothing, and Bi's in Bi₂Se₃ by over half.", "The remaining notes are on the crystal's structure and ground state.", "Without spin–orbit coupling, a narrow gap in r²SCAN+rVV10 of a compound of Sb, Te, Hg or Tl can be too wide as well as too narrow.", "With spin–orbit coupling a gap in r²SCAN+rVV10 is usually too narrow, so it needn't be nearer the real one than the gap without."], "values": {"sites": {"Sb": {"isomer_shift_mm_per_s": 1.28, "quadrupole_coupling_mm_per_s": 2.32, "Vzz_1e21_V_per_m2": -5.28, "asymmetry": 0, "Vzz_axis": "along c (towards a neighbouring Ba)"}}}, "structure": {"cell": {"a": 5.152, "c": 18.189}, "sites": [["Ba", "2a", 0, 0, 0], ["Ba", "2a", 0, 0, 0.3555], ["Ba", "4b", 0, 0.5, 0.163], ["Sb", "2a", 0, 0, 0.8051], ["As", "2a", 0, 0, 0.5342], ["O", "2a", 0, 0, 0.1422]], "relaxed_in": "r²SCAN+rVV10", "starting_structure": "a calculated one from the Open Quantum Materials Database"}, "ground_state": {"method": "r²SCAN+rVV10", "program": "dft", "energy_above_hull_meV_per_atom": 0, "magnetic_order": "none"}, "notes_on_the_results": {"notes": ["By Löwdin's projections, Sb's valence shell holds 1.54 s and 4.04 p electrons, of which the p orbital along the axis of Vzz holds 1.36 electrons, and the two across it 1.34 each on average. These counts move charge from anions to cations, so they compare only between sites with like neighbours, and to about 0.03 electron. In our tests an imbalance of under 0.2 electron followed the gradient poorly. In a few test crystals an s electron was worth about −19 mm/s of shift, and a p electron +1."]}, "run_times": {"this_property": ["r²SCAN+rVV10 single point with electric field gradients (7 atoms, 147 k-points): 14 s on 4 vCPUs (AMD EPYC).", "r²SCAN+rVV10 single point (7 atoms, 147 k-points): 18 s on 4 vCPUs (AMD EPYC).", "Together these used 2.1 vCPU-minutes."]}}